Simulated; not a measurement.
{"formula": "InMo3Te3", "space_group": "P6_3/m", "property": "optical response and colour of a metal", "method": {"name": "r²SCAN+rVV10", "program": "dft", "known_error": "In our tests on 21 metals, its reflectance near 633 nm missed the measured one by 4 percentage points in the median, but by 19 to 28 in copper, TiN and AuAl₂, and in an earlier test by 38 in VN."}, "notes": ["The spectrum is that of independent particles, without local fields or spin–orbit coupling. The free electrons' damping isn't calculated, but taken as 0.1 eV. The transitions between bands are smeared by 0.1 eV, and their lifetimes, which would smooth peaks and dips, are left out.", "A reflectance is a flat surface's at normal incidence, and the colour is that of its mirror reflection in daylight. They and ε are means over polarisations. The film is free-standing and has that mean ε, and the sunlight is AM1.5G. The sphere is far smaller than the wavelength, and a value for a range is a mean over photon energy.", "The lowest plasmon is taken as the first energy at which ε₁ rises through zero with an ε₂ under 2, or under 5 if that zero is sharp. The strongest peak of energy loss can lie far higher."], "caution": "Some of these results are doubtful; see the notes after them.", "structure": {"cell": {"a": 9.456, "c": 4.581}, "sites": [["In", "2c", "1/3", "2/3", 0.25], ["Mo", "6h", 0.03, 0.1736, 0.25], ["Te", "6h", 0.373, 0.3073, 0.25]], "relaxed_in": "r²SCAN+rVV10", "starting_structure": "a calculated one from the Materials Project"}, "values": {"unscreened_plasma_energy_of_free_electrons_eV": 1.55, "least_unscreened_plasma_energy_over_polarisations_eV": 0.24, "polarisation_of_plasmon_and_onset": "along c", "lowest_plasmon_eV": 0.57, "interband_onset_eV": 0.9, "width_of_clear_window_above_plasmon_eV": 0.33, "reflectance_percent": {"450 nm": 50, "550 nm": 50, "633 nm": 49, "650 nm": 48}, "permittivity_at_633_nm": {"ε1": 22, "ε2": 18}, "interband_ε2": {"0.5 eV": 0.05, "0.75 eV": 0.88, "1 eV": 2.8, "1.25 eV": 4.5, "1.5 eV": 7.1, "2 eV": 18, "3 eV": 19, "5 eV": 14}, "colour_CIELAB": {"L*": 76, "a*": 0, "b*": -1, "C*": 1}, "sunlight_absorbed_by_an_opaque_piece_percent": 54, "daylight_through_a_10_nm_film_percent": 19, "width_of_hyperbolic_range_eV": 0.21, "absorption_of_a_small_sphere_in_water_um2_per_um3": {"400 to 700 nm": 7.2, "700 to 1350 nm": 1.2}, "mean_interband_ε2_from_800_to_2500_nm": 3.1}, "ground_state": {"method": "r²SCAN+rVV10", "program": "dft", "energy_above_hull_meV_per_atom": 0, "magnetic_order": "none"}, "notes_on_the_results": {"notes": ["The free electrons' plasma energy is 1.55 eV (0.2 across c and 2.7 along c). The plasmon is given for light polarised along c, where the crystal conducts best. With the transitions between bands, the lowest plasmon lies at 0.57 eV, where that polarisation's ε₁ rises through zero and ε₂, with the free electrons' part, is 3.7. With such a loss a zero counts only if its width is under a fifth of its energy, and this one's width is 0.10 eV, which depends on the assumed damping. By axis, the lowest plasmons are: none under 8 eV across c and 0.57 eV along c.", "Up to 8 eV, the mean ε₂ of the transitions between bands has a local peak of 22 at 2.8 eV. For light polarised along c, the ε₂ of the transitions between bands first reaches 1 at 0.90 eV. It stays under 1 from the plasmon up to 0.90 eV, which is a clear window of 0.33 eV.", "At 633 nm, depending on the polarisation, it reflects 47% across c and 52% along c, a contrast of 6 points by the unrounded values.", "Between 0.5 and 5 eV, a small sphere of it in water absorbs with its most prominent peak at 0.54 eV, where its cross-section for each volume is 4.3 μm² per μm³ and ε is −2.6 + 4.3i for the polarisation that absorbs most. By 5 eV that cross-section has risen further, to 36. The sphere's plasmon needs ε₁ near −3.5 and a small ε₂.", "From 0.3 eV, the lowest energy that is looked at, to 0.51 eV the crystal is hyperbolic: ε₁ is negative for one polarisation and positive for another, and in both larger in size than ε₂. The loss matters least at 0.33 eV, where ε is 19 + 0.19i across c and −39 + 18i along c. Its upper end is set by the negative ε₁, and just beyond it ε is −4.4 + 4.8i along c.", "Its free electrons move almost only along one direction. Such a metal often opens a gap by a Peierls distortion, which needs a larger cell or less symmetry than the relaxation allows."]}, "run_times": {"this_property": ["r²SCAN+rVV10 single point with independent-particle optics (14 atoms, 128 k-points, 128 empty bands): 73 min on 4 vCPUs (AMD EPYC)."]}}